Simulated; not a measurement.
{"formula": "Mn4Al3", "space_group": "C2/m", "property": "phonon spectrum", "method": {"name": "harmonic phonons by finite displacements in r²SCAN", "program": "The DFT code for the forces and phonopy 4.13 for the interpolation, with our own scripts for the force constants and sums", "known_error": "In our tests on crystals that r²SCAN makes magnetic metals, the highest optical frequency at Γ, without any longitudinal shift, was typically 4% from the measured one and at worst 19% (12 crystals), but it gave a stable ferromagnet (hcp Co) a large imaginary mode in two programs."}, "notes": ["The force constants are from frozen waves at 24 distinct wavevectors, on a superlattice that is at least 13 Å across.", "The electrons are smeared by 0.15 eV, which weakens any anomaly that comes from the Fermi surface.", "The sums over the modes are given whether or not the crystal survives to each temperature, and leave out anharmonicity, thermal expansion, the electrons' part and the spins' part.", "The k-points can move a metal's low modes far: in our tests a denser mesh raised one by half in one metal, and made a large imaginary one real in another.", "An instability that the Fermi surface causes between the calculated wavevectors could be missed, as could a weak one to a uniform strain.", "The Debye temperature is that of a Debye spectrum with the same mean frequency, and can lie far from the usual one, which rests on the sound waves.", "The dispersion's lines are in the reciprocal axes of the conventional cell, and run from Γ up to the wave that doubles the primitive cell. A point with * is interpolated, which is least sure for the lowest branches, and can make a real mode imaginary.", "Wavevectors q are in the reciprocal axes of the conventional cell.", "The remaining notes are on the crystal's structure and ground state.", "r²SCAN can give a metal moments that are too large, or that the real one lacks, and can choose the wrong order.", "r²SCAN's large moments on Mn made several metals' volumes over 5% too large in our tests."], "structure": {"cell": {"a": 18.981, "b": 3.792, "c": 2.825, "beta": 96.34}, "sites": [["Mn", "4i", 0.1417, 0, 0.1849], ["Mn", "4i", 0.4297, 0, 0.4203], ["Al", "2a", 0, 0, 0], ["Al", "4i", 0.2884, 0, 0.2675]], "relaxed_in": "r²SCAN", "starting_structure": "a calculated one from the Alexandria database"}, "values": {"has_imaginary_modes": false, "highest_frequency_cm-1": 347, "optical_frequencies_at_gamma_cm-1": [98, 102, 140, 143, 165, 173, 189, 205, 215, 226, 238, 239, 246, 252, 308, 319, 328, 329], "frequencies_at_zone_boundary_cm-1": {"q = (1, 0, 0)": [54, 55, 75, 82, 104, 106, 134, 147, 182, 198, 205, 214, 221, 231, 248, 256, 258, 298, 317, 329, 329], "q = (1/2, 1/2, 1/2)": [111, 118, 130, 145, 157, 163, 176, 176, 189, 192, 197, 212, 263, 265, 277, 282, 299, 320, 330, 341, 342], "q = (1/2, 1/2, 0)": [119, 138, 139, 147, 152, 155, 156, 157, 158, 163, 164, 186, 186, 194, 216, 230, 246, 289, 324, 337, 346], "q = (1, 0, 1/2)": [151, 164, 164, 174, 186, 188, 189, 190, 193, 194, 204, 205, 262, 264, 280, 283, 295, 297, 303, 312, 332], "q = (0, 0, 1/2)": [157, 159, 172, 174, 181, 183, 188, 191, 191, 194, 205, 207, 261, 267, 273, 283, 291, 295, 303, 323, 326]}, "dispersion_cm-1": {"(ζ, 0, 0)": {"ζ = 0": [0, 0, 0, 98, 102, 140, 143, 165, 173, 189, 205, 215, 226, 238, 239, 246, 252, 308, 319, 328, 329], "ζ = 1/4*": [14, 20, 28, 89, 110, 128, 155, 162, 167, 192, 208, 213, 225, 237, 241, 247, 253, 307, 319, 328, 329], "ζ = 1/2": [28, 40, 55, 78, 112, 120, 149, 158, 167, 197, 208, 212, 223, 235, 247, 249, 254, 303, 318, 329, 329], "ζ = 3/4*": [41, 60, 67, 81, 96, 124, 133, 151, 177, 202, 202, 214, 221, 232, 248, 255, 256, 300, 317, 329, 329], "ζ = 1": [54, 55, 75, 82, 104, 106, 134, 147, 182, 198, 205, 214, 221, 231, 248, 256, 258, 298, 317, 329, 329]}, "(0, ζ, 0)": {"ζ = 0": [0, 0, 0, 98, 102, 140, 143, 165, 173, 189, 205, 215, 226, 238, 239, 246, 252, 308, 319, 328, 329], "ζ = 1/4*": [80, 93, 94, 110, 119, 125, 128, 161, 180, 190, 196, 199, 208, 220, 227, 232, 263, 303, 308, 333, 344], "ζ = 1/2": [119, 137, 140, 146, 152, 153, 155, 157, 160, 164, 165, 186, 186, 192, 217, 235, 240, 291, 321, 342, 343], "ζ = 3/4*": [73, 81, 94, 95, 139, 143, 153, 160, 169, 176, 193, 201, 202, 220, 223, 233, 271, 307, 318, 323, 340], "ζ = 1": [54, 55, 75, 82, 104, 106, 134, 147, 182, 198, 205, 214, 221, 231, 248, 256, 258, 298, 317, 329, 329]}, "(0, 0, ζ)": {"ζ = 0": [0, 0, 0, 98, 102, 140, 143, 165, 173, 189, 205, 215, 226, 238, 239, 246, 252, 308, 319, 328, 329], "ζ = 1/8*": [47, 57, 80, 114, 122, 143, 157, 169, 179, 195, 204, 215, 222, 241, 247, 252, 253, 306, 315, 325, 328], "ζ = 1/4": [91, 113, 136, 143, 147, 157, 173, 180, 185, 201, 210, 215, 226, 252, 253, 269, 272, 307, 307, 314, 327], "ζ = 3/8*": [130, 158, 161, 166, 169, 177, 179, 189, 193, 197, 205, 210, 255, 255, 268, 286, 294, 296, 299, 315, 327], "ζ = 1/2": [157, 159, 172, 174, 181, 183, 188, 191, 191, 194, 205, 207, 261, 267, 273, 283, 291, 295, 303, 323, 326]}}, "density_of_states": {"bin_width_cm-1": 20, "percent_of_modes": [0, 0, 1, 1, 2, 5, 7, 11, 12, 13, 9, 4, 7, 5, 6, 10, 8, 1]}, "mean_frequency_cm-1": 212, "mean_frequency_by_element_cm-1": {"Mn": 177, "Al": 259}, "debye_temperature_of_the_mean_frequency_K": 407, "widest_gap_cm-1": 0, "zero_point_energy_meV_per_atom": 39.4, "vibrational_free_energy_meV_per_atom": {"50 K": 39, "100 K": 37, "200 K": 24, "298 K": 0, "600 K": -113, "1000 K": -323}, "vibrational_entropy_J_per_K_mol_atoms": {"50 K": 1.3, "100 K": 6.8, "200 K": 18.5, "298 K": 27.2, "600 K": 43.7, "1000 K": 56.3}, "isochoric_heat_capacity_J_per_K_mol_atoms": {"50 K": 3.9, "100 K": 12.6, "200 K": 20.4, "298 K": 22.7, "600 K": 24.4, "1000 K": 24.7}, "isochoric_specific_heat_at_298_K_J_per_g_K": 0.528, "mean_on_site_force_constant_N_per_m": {"Mn": 110, "Al": 114}, "rms_displacement_along_one_axis_at_298_K_Å": {"Mn": 0.08, "Al": 0.082}, "rms_displacement_along_one_axis_at_0_K_Å": {"Mn": 0.044, "Al": 0.052}, "rms_displacement_by_axis_at_298_K_Å": {"Mn": {"a": 0.076, "b": 0.082, "c": 0.084}, "Al": {"a": 0.078, "b": 0.085, "c": 0.084}}}, "ground_state": {"method": "r²SCAN", "program": "dft", "energy_above_hull_meV_per_atom": 112, "magnetic_order": "antiferromagnetic"}, "notes_on_the_results": {"notes": ["The zone's boundary is listed only where a wave doubles the cell. The softest mode there has 66% of its kinetic energy on Mn and 34% on Al, and moves the atoms mostly along c. Al moves furthest.", "The spectrum has no gap wider than 6 cm⁻¹.", "The forces are those of its calculated antiferromagnetic order at 0 K.", "The remaining notes are on the crystal's structure and ground state.", "The crystal's relaxation began in space group I4/mmm with 7 atoms in the primitive cell, and didn't keep that symmetry."]}, "run_times": {"this_property": ["r²SCAN single point, 229 runs (spin-polarised): from 30 s (14 atoms, 480 k-points) to 27 min (56 atoms, 120 k-points) on 16 vCPUs, summing to 29 h.", "phonopy, phonon spectrum and thermal properties from given force constants (7 atoms): 3 s on 4 vCPUs (Intel Xeon).", "phonopy, phonon density of states from given force constants (7 atoms): 3 s on 4 vCPUs (Intel Xeon).", "phonopy, phonon dispersion from given force constants (7 atoms): 2 s on 4 vCPUs (Intel Xeon).", "Together these used 472 vCPU-hours."]}}